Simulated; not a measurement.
{"formula": "Fe2Co5SiB2", "space_group": "P4/mbm", "property": "Bader charges", "method": {"name": "r²SCAN, with Bader's analysis of the density", "program": "our DFT code", "known_error": "In our tests on over 100 crystals, our DFT code's and VASP's mean charges of an element differed by 0.01 e in the median, and by about 0.3 e at most, in perchlorates, where our DFT code's match a calculation with all the electrons."}, "notes": ["Sites are numbered by element in the order of the structure's list, and are given only where an element's atoms differ by 0.05 e or more.", "A Bader charge is not an oxidation state: in a salt it's usually smaller, and in an alloy it also counts how the atoms share the space.", "Our own script averages the atoms' charges, and gives any maximum of the density on a bond between two like atoms of a non-metal or metalloid to those atoms.", "Electrons between the atoms, as in an electride, count as an atom's unless the density has a maximum there.", "The remaining notes are on the crystal's structure and ground state.", "r²SCAN puts the magnetic metals Cr, Fe and Co too low in energy beside many of their compounds, so one that has been made can seem unstable, most of all where that element is among its competing phases.", "r²SCAN can give a metal moments that are too large, or that the real one lacks, and can choose the wrong order."], "structure": {"cell": {"a": 8.432, "c": 2.757}, "sites": [["Fe", "4g", 0.1758, 0.6758, 0], ["Co", "2c", 0, 0.5, 0.5], ["Co", "8j", 0.0695, 0.2124, 0.5], ["Si", "2a", 0, 0, 0], ["B", "4g", 0.3755, 0.8755, 0]], "relaxed_in": "r²SCAN", "starting_structure": "a calculated one from the Alexandria database"}, "values": {"mean_charges_e": {"Fe": 0.69, "Co": -0.18, "Si": 0.36, "B": -0.41}, "charges_of_unlike_sites_e": {"Co1": -0.11, "Co2": -0.2}, "mean_basin_volumes_Å3": {"Fe": 10.1, "Co": 10.5, "Si": 10.7, "B": 7.3}}, "ground_state": {"method": "r²SCAN", "program": "our DFT code", "energy_above_hull_meV_per_atom": 45, "magnetic_order": "ferromagnetic"}, "run_times": {"this_property": ["Our DFT code, r²SCAN single point with Bader charges (20 atoms, 450 k-points, spin-polarised): 83 s on 16 vCPUs (Intel Xeon)."]}}